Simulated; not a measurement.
{"film": "amorphous SiOₓ with x = 1.5", "gas": "H₂", "bond": "Si–Si", "reaction": "Si–Si + H₂ → Si–H + H–Si", "method": "Plane-wave PAW DFT in VASP 6.6.1, at Γ, in fixed periodic cells with one molecule and no spin. The learned potential PET-MAD, with D3(BJ), proposed paths from each bond's roomiest sides, chose the bonds that DFT repeats, and chose the optimiser's steps. r²SCAN+rVV10 converged every minimum and saddle on its own forces at 400 eV, and relaxed down both sides of each saddle. Vibrations, and the energies that an outcome or a doubt quotes, are also at those settings. The other energies are single points at those structures, at 600 eV and with harder PAW datasets for most non-metals, in r²SCAN+rVV10, r²SCAN, rev-vdW-DF2 and PBE0-D3(BJ), of which the last three may prefer other structures. The top and the products were also tried as a triplet and with opposed spins, in r²SCAN+rVV10.", "cells": "The film is modelled by 5 periodic cells, with no surface, which were chosen from 12 for a low energy and a wide gap. Each was built from chosen groups, with no dangling bond, by Wooten, Winer and Weaire's bond switching on our own rough springs, at a chosen 2.2 g/cm³, so its chemistry is assumed, and a deposited film has more defects. The learned potential PET-MAD-S 1.6 then relaxed each, with or without a brief anneal, and kept whichever of 60 or more local disturbances lowered it, and r²SCAN+rVV10 relaxed it to zero stress. This record uses 3 of them, with their atoms relaxed again in VASP.", "atoms_in_a_cell": {"Si": 44, "O": 66}, "check_against_measurements": "These reactions missed our check against the literature, which is thin, and covers only H₂O and H₂ at Si–O, Ge–O, Si–Si and Si–N. With zero-point energies, r²SCAN+rVV10's lowest energies of reaction were 0.5 to 1.6 eV under four measured enthalpies, in silica, a sodium silicate and amorphous silicon, with one sign right. That mean error of 1.1 eV, or 530% of their size, misses both our first mark of 35% and the looser 0.3 eV that replaced it. Looking afterwards, we found each measured value between our lowest and typical ones, so these quickly made cells' most strained bonds are probably weaker than those that such measurements see. Only two of three measured orders were right, as H₂ came out harder to free from silicon than from its nitride. Two barriers met their mark of 25% on average, which says little: H₂'s release from silicon was 36% too high, and SiO₂'s typical barrier for H₂O matched a value that a model only extrapolates from the growth of cracks.", "known_errors": "In 14 such reactions of small molecules, all four functionals put the top too low against CCSD(T), by 0.16 to 0.23 eV on average (12 to 18%). So their agreement doesn't bound the error, and a rate may be 10³ to 10⁴ times too high at 25 °C, though tunnelling would raise the true one. Their energies of reaction were 0.03 to 0.05 eV off (4 to 8%). At 26 bonds in films, none of them a sulphide or selenide, our second DFT code agreed in r²SCAN+rVV10 to about 0.01 eV (1 to 2%). So did a 2×2×2 mesh, but for In₂O₃ and silicon's Si–Si, where it was 0.05 to 0.08 eV higher (3 to 13%). The search can miss the molecule's lowest pose near a bond, which leaves a barrier too low. The rest is by the learned potential. In a cell twice as wide, tops moved by 0.05 eV on average (3%) and products by 0.08 eV (13%), mostly down. The choice of random bonds leaves a typical value unsure by about 0.2 eV (11% of a top, and 27% of an energy of reaction), and a lowest value depends on these cells' few most strained bonds. In eight cases of silicon's compounds with no metal, a search with twice the effort moved no lowest or median top or energy of reaction by over 0.07 eV (7% of their mean size).", "definitions": "The molecule H–Y splits across one of the film's bonds M–X, to give M–Y and X–H. Here M is Si, X is Si, and Y is the molecule's other H. Energies over the free gas include the strain of making room in a cell of fixed volume, which a surface would spare, and which can outweigh the bonds' own energies in a dense film or for a large molecule. The molecule reacts alone, inside the film. A second molecule, a surface, a charge or a radical can lower the barrier greatly. Other reactions, as where H goes to an atom that isn't bonded to M, weren't searched, and may be easier or end lower. These products too may lie lower once they have moved further apart. The top is the path's highest saddle, and the barrier counts from the lowest minimum found before it, which is usually the intact molecule near the bond or bound to M. Its way through the film to that minimum isn't included, and may be the slower step. The potential also proposed other forms of the molecule and of the products near the path's two ends, and the ways between those and the path weren't followed. The energy of reaction is that of the products' lowest form found. Where the film relaxed lower once the gas was taken away, energies count from that. Rates are for one bond, by harmonic transition-state theory, with no tunnelling or back reaction. Only the molecule, M, X and X's own H vibrate, none more softly than 60 cm⁻¹. A prefactor goes with the barrier as given, and so holds the zero-point term. The rate at 1 bar is the rate once there times the chance that a molecule is there, in equilibrium with an ideal gas, and free energies have each gas at 1 bar. The film needn't last at these temperatures.", "search": "The cells have 132 such bonds, counting each from both ends. The potential searched 24 at random, and 24 more whose tops or products were their cell's lowest in a quicker look at the rest. At the random ones it found a saddle at 18, products that didn't last at 5 and other bonds reacting too or instead at 1. Those counts aren't DFT's.", "summary_eV": {"the lowest top over the free gas": {"r²SCAN+rVV10": 1.76, "r²SCAN": 1.85, "rev-vdW-DF2": 1.8, "PBE0-D3(BJ)": 1.76}, "the barrier at the bond with the lowest top": {"r²SCAN+rVV10": 1.43, "r²SCAN": 1.43, "rev-vdW-DF2": 1.41, "PBE0-D3(BJ)": 1.49}, "the lowest energy of reaction": {"r²SCAN+rVV10": -0.79, "r²SCAN": -0.71, "rev-vdW-DF2": -0.68, "PBE0-D3(BJ)": -0.81}, "a typical top over the free gas": {"r²SCAN+rVV10": 2.23, "r²SCAN": 2.32, "rev-vdW-DF2": 2.26, "PBE0-D3(BJ)": 2.26, "note": "It's over 2 bonds."}, "a typical barrier": {"r²SCAN+rVV10": 2.13, "r²SCAN": 2.13, "rev-vdW-DF2": 2.14, "PBE0-D3(BJ)": 2.21, "note": "It's over 2 bonds."}, "a typical energy of reaction": {"r²SCAN+rVV10": 0.55, "r²SCAN": 0.63, "rev-vdW-DF2": 0.64, "PBE0-D3(BJ)": 0.49, "note": "It's over 2 bonds."}}, "methods_agree_on": {"the sign of the lowest energy of reaction": true, "the sign of a typical energy of reaction": true, "the order of the bonds' tops": true, "the order of their energies of reaction": true}, "bonds": [{"cell": 1, "atoms_M_and_X": [7, 30], "chosen_for": "being typical", "no_result": "r²SCAN+rVV10 gave no result here. Other bonds reacted."}, {"cell": 1, "atoms_M_and_X": [9, 32], "chosen_for": "being typical", "outcome": "The path has one saddle. The products' lowest form is 0.68 eV under the path's own end.", "over_the_free_gas_and_the_bare_film_eV": {"before the top": {"r²SCAN+rVV10": 0.34, "r²SCAN": 0.44, "rev-vdW-DF2": 0.4, "PBE0-D3(BJ)": 0.27}, "top": {"r²SCAN+rVV10": 2.29, "r²SCAN": 2.38, "rev-vdW-DF2": 2.28, "PBE0-D3(BJ)": 2.32}, "products": {"r²SCAN+rVV10": 0.51, "r²SCAN": 0.59, "rev-vdW-DF2": 0.62, "PBE0-D3(BJ)": 0.45}}, "barrier_eV": {"r²SCAN+rVV10": 1.95, "r²SCAN": 1.95, "rev-vdW-DF2": 1.88, "PBE0-D3(BJ)": 2.05}, "r²SCAN+rVV10": {"zero-point_energies_to_add_eV": {"before the top": 0.15, "top": 0.08, "products": 0.18}, "top's_imaginary_wavenumber_with_the_rest_of_the_film_held_per_cm": 612, "bare_film": {"M's_neighbours_Å": "O 1.65, O 1.66, Si 2.32, Si 2.34", "X's_neighbours_Å": "Si 2.29, Si 2.34, Si 2.35, Si 2.41", "angles_at_X_from_M_degrees": [96, 97, 104], "distances_Å": {"M–X": 2.34}, "Bader_charges": {"M": 1.58, "X": 0.24}, "gap_at_Γ_eV": {"r²SCAN+rVV10": 3.39, "PBE0-D3(BJ)": 5.01}}, "before the top": {"distances_Å": {"M–X": 2.34, "M–Y": 3.22, "Y–H": 0.75, "X–H": 2.8}, "Bader_charges": {"M": 1.58, "X": 0.3, "Y": 0.08, "H": -0.09}, "Y's_neighbours_Å": "H 0.75", "gap_at_Γ_eV": {"r²SCAN+rVV10": 3.41, "PBE0-D3(BJ)": 5.02}}, "top": {"distances_Å": {"M–X": 2.68, "M–Y": 1.76, "Y–H": 1.28, "X–H": 1.68}, "Bader_charges": {"M": 2.18, "X": 0.23, "Y": -0.45, "H": -0.67}, "other_bonds_changed": {"made": {"Si(M)–H(H)": 1}}, "gap_at_Γ_eV": {"r²SCAN+rVV10": 2.81, "PBE0-D3(BJ)": 4.24}}, "products": {"distances_Å": {"M–X": 3.34, "M–Y": 1.47, "Y–H": 3.73, "X–H": 1.51}, "Bader_charges": {"M": 2.27, "X": 0.92, "Y": -0.69, "H": -0.6}, "Y's_neighbours_Å": "Si 1.47", "gap_at_Γ_eV": {"r²SCAN+rVV10": 3.41, "PBE0-D3(BJ)": 5.03}}, "atoms_about_M_at_the_top_Å": "Si(M) 0.00 0.00 0.00; H(H) -0.71 -0.43 1.38; O -0.71 -1.13 -0.97; O 1.62 -0.21 -0.27; H(Y) -1.52 0.38 0.80; Si -0.31 2.17 -0.52; Si(X) 0.34 -1.35 2.29; O -1.39 1.93 -1.74; Si 2.42 -1.43 -0.98; O -1.04 3.07 0.64; O -3.27 0.20 -0.86; O -2.86 -1.49 1.44; Si 1.10 0.57 3.32; Si -3.65 -0.23 0.70; Si 1.85 -3.05 1.46; Si -1.94 -1.95 2.73; Si -3.78 1.63 2.12", "rates": {"25 °C": {"log10_prefactor_per_s": 13.7, "log10_rate_once_there_per_s": -19.2, "log10_rate_at_1_bar_per_s": -32.4, "its_range_over_the_methods": [-34.1, -32.2], "free_energy_of_reaction_eV": 0.99}, "400 °C": {"log10_prefactor_per_s": 13.0, "log10_rate_once_there_per_s": -1.6, "log10_rate_at_1_bar_per_s": -10.8, "its_range_over_the_methods": [-11.5, -10.7], "free_energy_of_reaction_eV": 1.48}, "900 °C": {"log10_prefactor_per_s": 12.6, "log10_rate_once_there_per_s": 4.3, "log10_rate_at_1_bar_per_s": -3.4, "its_range_over_the_methods": [-3.8, -3.4], "free_energy_of_reaction_eV": 2.14}}}}, {"cell": 1, "atoms_M_and_X": [32, 13], "chosen_for": "being typical", "outcome": "The path has one saddle. The barrier counts from another minimum of the molecule's, which lies 0.02 eV under the path's start.", "over_the_free_gas_and_the_bare_film_eV": {"before the top": {"r²SCAN+rVV10": -0.14, "r²SCAN": -0.05, "rev-vdW-DF2": -0.16, "PBE0-D3(BJ)": -0.17}, "top": {"r²SCAN+rVV10": 2.18, "r²SCAN": 2.26, "rev-vdW-DF2": 2.25, "PBE0-D3(BJ)": 2.2}, "products": {"r²SCAN+rVV10": 0.59, "r²SCAN": 0.68, "rev-vdW-DF2": 0.67, "PBE0-D3(BJ)": 0.53}}, "barrier_eV": {"r²SCAN+rVV10": 2.31, "r²SCAN": 2.31, "rev-vdW-DF2": 2.41, "PBE0-D3(BJ)": 2.37}, "r²SCAN+rVV10": {"zero-point_energies_to_add_eV": {"before the top": 0.04, "top": 0.09, "products": 0.19}, "top's_imaginary_wavenumber_with_the_rest_of_the_film_held_per_cm": 740, "bare_film": {"M's_neighbours_Å": "Si 2.29, Si 2.34, Si 2.35, Si 2.41", "X's_neighbours_Å": "O 1.64, O 1.64, Si 2.35, Si 2.41", "angles_at_X_from_M_degrees": [102, 110, 118], "distances_Å": {"M–X": 2.41}, "Bader_charges": {"M": 0.24, "X": 1.77}, "gap_at_Γ_eV": {"r²SCAN+rVV10": 3.39, "PBE0-D3(BJ)": 5.01}}, "before the top": {"distances_Å": {"M–X": 2.4, "M–Y": 4.23, "Y–H": 0.75, "X–H": 4.79}, "Bader_charges": {"M": 0.26, "X": 1.82, "Y": 0.0, "H": 0.0}, "Y's_neighbours_Å": "H 0.75", "gap_at_Γ_eV": {"r²SCAN+rVV10": 3.39, "PBE0-D3(BJ)": 5.0}}, "top": {"distances_Å": {"M–X": 2.86, "M–Y": 1.72, "Y–H": 1.2, "X–H": 1.64}, "Bader_charges": {"M": 0.4, "X": 2.24, "Y": -0.48, "H": -0.46}, "other_bonds_changed": {"made": {"Si(X)–H(Y)": 1}}, "gap_at_Γ_eV": {"r²SCAN+rVV10": 3.18, "PBE0-D3(BJ)": 4.69}}, "products": {"distances_Å": {"M–X": 3.41, "M–Y": 1.48, "Y–H": 2.12, "X–H": 1.47}, "Bader_charges": {"M": 0.92, "X": 2.36, "Y": -0.62, "H": -0.66}, "Y's_neighbours_Å": "Si 1.48", "gap_at_Γ_eV": {"r²SCAN+rVV10": 3.23, "PBE0-D3(BJ)": 4.83}}, "atoms_about_M_at_the_top_Å": "Si(M) 0.00 0.00 0.00; H(Y) 0.78 -1.40 0.61; Si 0.91 1.74 1.17; Si -0.04 0.99 -2.09; Si -2.14 -0.72 0.57; Si(X) 1.82 -2.14 -0.51; H(H) 1.02 -2.55 0.86; O 2.55 -1.29 -1.73; O -0.94 -3.69 -0.16; O 2.42 -1.34 2.64; Si 0.22 -3.65 -1.30; O 3.20 -2.42 0.38; Si 3.35 -2.50 1.99; O 2.83 -3.91 2.62", "rates": {"25 °C": {"log10_prefactor_per_s": 9.9, "log10_rate_once_there_per_s": -29.2, "log10_rate_at_1_bar_per_s": -30.8, "its_range_over_the_methods": [-32.2, -30.8], "free_energy_of_reaction_eV": 1.09}, "400 °C": {"log10_prefactor_per_s": 9.6, "log10_rate_once_there_per_s": -7.8, "log10_rate_at_1_bar_per_s": -10.1, "its_range_over_the_methods": [-10.7, -10.1], "free_energy_of_reaction_eV": 1.58}, "900 °C": {"log10_prefactor_per_s": 9.3, "log10_rate_once_there_per_s": -0.6, "log10_rate_at_1_bar_per_s": -3.0, "its_range_over_the_methods": [-3.4, -3.0], "free_energy_of_reaction_eV": 2.24}}}}, {"cell": 2, "atoms_M_and_X": [15, 34], "chosen_for": "a low top", "outcome": "The path has 2 saddles.", "over_the_free_gas_and_the_bare_film_eV": {"before the top": {"r²SCAN+rVV10": 0.33, "r²SCAN": 0.42, "rev-vdW-DF2": 0.38, "PBE0-D3(BJ)": 0.27}, "top": {"r²SCAN+rVV10": 1.76, "r²SCAN": 1.85, "rev-vdW-DF2": 1.8, "PBE0-D3(BJ)": 1.76}, "products": {"r²SCAN+rVV10": 0.55, "r²SCAN": 0.64, "rev-vdW-DF2": 0.61, "PBE0-D3(BJ)": 0.51}}, "barrier_eV": {"r²SCAN+rVV10": 1.43, "r²SCAN": 1.43, "rev-vdW-DF2": 1.41, "PBE0-D3(BJ)": 1.49}, "r²SCAN+rVV10": {"zero-point_energies_to_add_eV": {"before the top": 0.14, "top": 0.08, "products": 0.21}, "top's_imaginary_wavenumber_with_the_rest_of_the_film_held_per_cm": 833, "each_step's_start,_saddle_and_end_over_the_path's_start,_at_the_search's_settings,_eV": [[0.0, 1.42, 0.93], [0.94, 0.95, 0.22]], "bare_film": {"M's_neighbours_Å": "O 1.65, O 1.66, Si 2.33, Si 2.36", "X's_neighbours_Å": "O 1.64, O 1.64, Si 2.29, Si 2.36", "angles_at_X_from_M_degrees": [97, 115, 117], "distances_Å": {"M–X": 2.36}, "Bader_charges": {"M": 1.66, "X": 1.43}, "gap_at_Γ_eV": {"r²SCAN+rVV10": 3.02, "PBE0-D3(BJ)": 4.58}}, "before the top": {"distances_Å": {"M–X": 2.37, "M–Y": 2.63, "Y–H": 0.75, "X–H": 2.88}, "Bader_charges": {"M": 1.64, "X": 1.65, "Y": 0.04, "H": -0.04}, "Y's_neighbours_Å": "H 0.75", "gap_at_Γ_eV": {"r²SCAN+rVV10": 3.12, "PBE0-D3(BJ)": 4.67}}, "top": {"distances_Å": {"M–X": 2.73, "M–Y": 2.43, "Y–H": 1.27, "X–H": 1.68}, "Bader_charges": {"M": 1.86, "X": 1.84, "Y": -0.46, "H": -0.69}, "other_bonds_changed": {"made": {"Si(M)–H(H)": 1}}, "gap_at_Γ_eV": {"r²SCAN+rVV10": 2.94, "PBE0-D3(BJ)": 4.42}}, "products": {"distances_Å": {"M–X": 3.09, "M–Y": 1.51, "Y–H": 2.07, "X–H": 1.49}, "Bader_charges": {"M": 2.12, "X": 2.13, "Y": -0.69, "H": -0.68}, "Y's_neighbours_Å": "Si 1.51", "gap_at_Γ_eV": {"r²SCAN+rVV10": 3.34, "PBE0-D3(BJ)": 4.96}}, "atoms_about_M_at_the_top_Å": "Si(M) 0.00 0.00 0.00; O -0.82 -0.49 -1.32; O 0.10 1.63 0.03; H(H) -0.41 -0.08 1.66; Si 1.34 -1.69 0.93; H(Y) 0.58 0.32 2.34; Si(X) -2.09 -0.27 1.74; O -2.88 -1.55 1.14; Si -3.09 1.58 0.84; Si 1.31 -1.05 3.18; O -1.92 -0.31 3.35; O 3.34 1.16 1.87; Si -0.67 -0.57 4.41; Si 3.27 0.21 3.22; O 0.59 2.39 4.36", "rates": {"25 °C": {"log10_prefactor_per_s": 13.5, "log10_rate_once_there_per_s": -10.6, "log10_rate_at_1_bar_per_s": -23.5, "its_range_over_the_methods": [-25.2, -23.5], "free_energy_of_reaction_eV": 1.07}, "400 °C": {"log10_prefactor_per_s": 12.8, "log10_rate_once_there_per_s": 2.1, "log10_rate_at_1_bar_per_s": -6.9, "its_range_over_the_methods": [-7.6, -6.9], "free_energy_of_reaction_eV": 1.58}, "900 °C": {"log10_prefactor_per_s": 12.5, "log10_rate_once_there_per_s": 6.3, "log10_rate_at_1_bar_per_s": -1.2, "its_range_over_the_methods": [-1.6, -1.2], "free_energy_of_reaction_eV": 2.26}}}}, {"cell": 2, "atoms_M_and_X": [34, 15], "chosen_for": "a low top and low products", "outcome": "The path has 2 saddles. The products' lowest form is 1.35 eV under the path's own end.", "over_the_free_gas_and_the_bare_film_eV": {"before the top": {"r²SCAN+rVV10": 0.33, "r²SCAN": 0.42, "rev-vdW-DF2": 0.39, "PBE0-D3(BJ)": 0.26}, "top": {"r²SCAN+rVV10": 1.76, "r²SCAN": 1.85, "rev-vdW-DF2": 1.79, "PBE0-D3(BJ)": 1.76}, "products": {"r²SCAN+rVV10": -0.79, "r²SCAN": -0.71, "rev-vdW-DF2": -0.68, "PBE0-D3(BJ)": -0.81}}, "barrier_eV": {"r²SCAN+rVV10": 1.43, "r²SCAN": 1.43, "rev-vdW-DF2": 1.41, "PBE0-D3(BJ)": 1.49}, "r²SCAN+rVV10": {"zero-point_energies_to_add_eV": {"before the top": 0.14, "top": 0.08, "products": 0.19}, "top's_imaginary_wavenumber_with_the_rest_of_the_film_held_per_cm": 837, "each_step's_start,_saddle_and_end_over_the_path's_start,_at_the_search's_settings,_eV": [[0.0, 1.42, 0.93], [0.93, 0.95, 0.22]], "bare_film": {"M's_neighbours_Å": "O 1.64, O 1.64, Si 2.29, Si 2.36", "X's_neighbours_Å": "O 1.65, O 1.66, Si 2.33, Si 2.36", "angles_at_X_from_M_degrees": [100, 101, 108], "distances_Å": {"M–X": 2.36}, "Bader_charges": {"M": 1.43, "X": 1.66}, "gap_at_Γ_eV": {"r²SCAN+rVV10": 3.02, "PBE0-D3(BJ)": 4.58}}, "before the top": {"distances_Å": {"M–X": 2.37, "M–Y": 2.86, "Y–H": 0.75, "X–H": 2.62}, "Bader_charges": {"M": 1.55, "X": 1.63, "Y": -0.05, "H": 0.05}, "Y's_neighbours_Å": "H 0.75", "gap_at_Γ_eV": {"r²SCAN+rVV10": 3.11, "PBE0-D3(BJ)": 4.67}}, "top": {"distances_Å": {"M–X": 2.73, "M–Y": 1.69, "Y–H": 1.26, "X–H": 2.43}, "Bader_charges": {"M": 1.82, "X": 1.82, "Y": -0.69, "H": -0.46}, "other_bonds_changed": {"made": {"Si(X)–H(Y)": 1}}, "gap_at_Γ_eV": {"r²SCAN+rVV10": 2.94, "PBE0-D3(BJ)": 4.42}}, "products": {"distances_Å": {"M–X": 3.59, "M–Y": 1.48, "Y–H": 3.92, "X–H": 1.49}, "Bader_charges": {"M": 2.09, "X": 2.28, "Y": -0.68, "H": -0.65}, "Y's_neighbours_Å": "Si 1.48", "gap_at_Γ_eV": {"r²SCAN+rVV10": 3.43, "PBE0-D3(BJ)": 5.08}}, "atoms_about_M_at_the_top_Å": "Si(M) 0.00 0.00 0.00; O -0.79 -1.28 -0.59; O 0.17 -0.04 1.61; H(Y) 1.67 0.19 -0.07; Si -1.00 1.86 -0.89; Si(X) 2.09 0.28 -1.74; H(H) 2.67 0.59 0.60; Si 1.42 -0.30 2.68; O 1.27 -0.22 -3.06; O 2.18 1.91 -1.71; Si 3.40 -0.78 1.44; Si 3.43 -1.41 -0.81; O 2.68 2.66 2.62; Si 5.35 0.48 1.48; O 5.43 1.43 0.14", "rates": {"25 °C": {"log10_prefactor_per_s": 13.6, "log10_rate_once_there_per_s": -10.6, "log10_rate_at_1_bar_per_s": -23.6, "its_range_over_the_methods": [-25.2, -23.6], "free_energy_of_reaction_eV": -0.29}, "400 °C": {"log10_prefactor_per_s": 12.8, "log10_rate_once_there_per_s": 2.1, "log10_rate_at_1_bar_per_s": -6.9, "its_range_over_the_methods": [-7.6, -6.9], "free_energy_of_reaction_eV": 0.21}, "900 °C": {"log10_prefactor_per_s": 12.5, "log10_rate_once_there_per_s": 6.3, "log10_rate_at_1_bar_per_s": -1.2, "its_range_over_the_methods": [-1.6, -1.2], "free_energy_of_reaction_eV": 0.88}}}}, {"cell": 3, "atoms_M_and_X": [33, 30], "chosen_for": "being typical", "no_result": "r²SCAN+rVV10 gave no result here. The search hadn't ended after 240 DFT calculations."}], "run_times": ["r²SCAN+rVV10 relaxation of the film alone, in VASP, 3 runs (110 atoms): 192 to 316 s each on 16 vCPUs (AMD EPYC, Intel Xeon).", "a search for the reaction's paths with the learned potential PET-MAD and D3(BJ), 3 runs (112 atoms): 4,833 to 6,173 s each on 8 vCPUs (AMD EPYC, Intel Xeon).", "r²SCAN+rVV10 search for the saddle and its two sides, in VASP, with the learned potential PET-MAD choosing the steps, 6 runs (112 atoms): 2,694 to 13,630 s each on 16 vCPUs (AMD EPYC, Intel Xeon).", "r²SCAN+rVV10 relaxation of the products, in VASP, with the learned potential PET-MAD choosing the steps, 6 runs (112 atoms): 254 to 746 s each on 16 vCPUs (AMD EPYC, Intel Xeon).", "single points in r²SCAN+rVV10, then rev-vdW-DF2, then r²SCAN, then PBE0-D3(BJ), in VASP, 15 runs (2 to 112 atoms): 162 to 2,274 s each on 16 vCPUs (AMD EPYC, Intel Xeon).", "r²SCAN+rVV10 vibrations of the reacting atoms, by finite differences, in VASP, 16 runs (110 to 112 atoms): 545 to 1,416 s each on 16 vCPUs (AMD EPYC, Intel Xeon).", "r²SCAN+rVV10 single points with no spin, opposed spins and as a triplet, in VASP, 8 runs (112 atoms): 479 to 1,002 s each on 16 vCPUs (AMD EPYC, Intel Xeon).", "r²SCAN+rVV10 relaxation of the film once the gas is taken out, in VASP, with the learned potential PET-MAD choosing the steps, 4 runs (110 atoms): 227 to 322 s each on 16 vCPUs (AMD EPYC, Intel Xeon).", "r²SCAN+rVV10 relaxation and vibrations of the free gas, in VASP (2 atoms): 198 s on 16 vCPUs (AMD EPYC)."]}